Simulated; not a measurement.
{"formula": "Sr2In2O5", "space_group": "Ima2", "property": "core-level shift in X-ray photoemission", "of": {"line": "In 3d", "reference": "indium, in space group 139"}, "method": {"name": "r²SCAN without spin–orbit coupling, with a core electron taken out of one atom in a supercell of 72 atoms, and the valence electrons relaxed (ΔSCF). Our own script subtracts the reference crystal's result", "program": "VASP 6.6.1, with our DFT code and pydefect 0.10.1 for a charged supercell's images", "known_error": "In our tests on 16 lines of oxides with a gap, 11 shifts were 0.4 to 1.5 eV above the measured ones, by 1.1 on average, and the others, which were Ti's and those of the narrow-gap Bi₂O₂Se, were up to 0.8 below them."}, "notes": ["The hole leaves the supercell charged. The screening part includes a correction of +0.43 eV for its periodic images, with the electrons' permittivity of 3.8 to 4.0 that our DFT code gives in r²SCAN.", "Counted from the valence band's top, as the known error's measurements of such crystals are too, a shift tells as much of that top as of the atom's charge. Counted from the Fermi level, as most spectra are, the line would lie higher by up to that top's real distance from the conduction band. The top is r²SCAN's, whose error differs between kinds of state, so a small shift between two crystals with unlike tops may be the functional's.", "The sites of In are numbered as the structure lists them, and a value without a site is the mean over its atoms.", "A positive shift is a higher binding energy than the reference's. The initial-state part is from the level's depth in the ground state, and the screening part is positive where the hole is screened less well than in the reference. Satellites, vibrations and surfaces are left out.", "The level's depth is from the crystal's own cell, and the screening part from two runs of the supercell with the same settings, with the hole and without. There the hole's atom is a species of its own, and the others may have softer PAW files.", "The reference was calculated at its measured structure.", "The remaining notes are on the crystal's structure and ground state.", "The gap of an oxide of Zn, Cd, In or tetravalent Sn in r²SCAN is often half the real one."], "values": {"binding_energy_from_the_valence_band_top_eV": 443.27, "binding_energy_shift_eV": -0.63, "initial_state_part_eV": -2.32, "screening_part_eV": 1.69, "binding_energy_from_the_valence_band_top_by_site_eV": {"In1": 442.87, "In2": 443.67}, "binding_energy_shift_by_site_eV": {"In1": -1.03, "In2": -0.23}, "initial_state_part_by_site_eV": {"In1": -2.71, "In2": -1.93}, "screening_part_by_site_eV": {"In1": 1.68, "In2": 1.7}, "counted_from": "the valence band's top", "reference_counted_from": "the Fermi level"}, "structure": {"cell": {"a": 15.862, "b": 6.066, "c": 5.837}, "sites": [["Sr", "8c", 0.107, 0.025, 0], ["In", "4a", 0, 0, 0.4866], ["In", "4b", 0.25, 0.5634, 0.028], ["O", "4b", 0.25, 0.6178, 0.3858], ["O", "8c", 0.0161, 0.7442, 0.2403], ["O", "8c", 0.1385, 0.0782, 0.4436]], "relaxed_in": "r²SCAN", "starting_structure": "a measured one from the Crystallography Open Database"}, "ground_state": {"method": "r²SCAN", "program": "our DFT code", "energy_above_hull_meV_per_atom": 46, "magnetic_order": "none"}, "run_times": {"this_property": ["Our DFT code, r²SCAN DFPT permittivity and Born charges with their ground state (18 atoms, 64 k-points, 64-point k-mesh for the density and further k-points of its own for the field's response): 40 s on 16 vCPUs (AMD EPYC).", "pydefect, image-charge correction: 1 s on 4 vCPUs (AMD EPYC).", "Its runs, timed or not, include those on its reference."]}}